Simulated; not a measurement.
{"formula": "La6NiPt2", "space_group": "P2_1/c", "property": "orbital make-up of the electronic states", "method": {"name": "r²SCAN, with Löwdin's projections of the states", "program": "our DFT code", "known_error": "In our tests on 61 crystals, our DFT code and VASP agreed within 0.05 eV on a centre and 1 point on a share nine times in ten, but another choice of orbitals often changes a share by 10 to 60% of itself, and typically moves a centre by 0.1 eV, or by 0.3 for an early metal's d and 0.7 for a metal's p."}, "notes": ["Our DFT code projects the states on free atoms' orbitals, made orthogonal by Löwdin's method, and our own script averages over energy, so counts and shares are approximate.", "A shell's centre is the mean energy of the middle 80% of its filled states, over all its element's atoms, and its marks are the means around their 10% and 90% points. Its count includes its share of the bonds, so a formally empty shell has one too.", "Energies are from the Fermi level, and states are counted down to −12 eV, or −17 for La 5d. A shell may have gaps between its marks, so its centre is a mean and needn't be a level. Weight in a distant band can pull a mark far out, and the centre too.", "Densities of states are of both spins, and are converged to about 5%, except beside narrow peaks and in dips. Those at the Fermi level are averaged over about 0.1 eV, so beside a steep edge they take in its tail.", "The rest of the states lies in shells that aren't named, such as most elements' outer s, or in no orbital, as between the atoms. Most metals' empty p shells aren't projected on, so their neighbours' counts and shares take in part of that weight.", "The d shell of La is wide enough to take in part of the neighbours' states, so its weight in the filled states and at the Fermi level can be too high.", "The f shell of La is empty in the free atom, so its count is mixed in from other states, and its weight in the filled states and at the Fermi level depends much on the projection.", "These states are calculated without spin–orbit coupling, which would split Pt 5d."], "caution": "The crystal's structure or ground state is in some doubt; see the notes after the results.", "values": {"filled_shells": {"La 5d": {"electrons_per_atom": 2.2, "centre_eV": -1.69, "lower_mark_eV": -3.9, "upper_mark_eV": -0.2}, "La 4f": {"electrons_per_atom": 0.1, "centre_eV": -1.88, "lower_mark_eV": -3.7, "upper_mark_eV": -0.2}, "Ni 3d": {"electrons_per_atom": 8.8, "centre_eV": -2.41, "lower_mark_eV": -2.6, "upper_mark_eV": -2.1}, "Pt 5d": {"electrons_per_atom": 8.9, "centre_eV": -3.61, "lower_mark_eV": -4.0, "upper_mark_eV": -3.2}}, "states_at_the_fermi_level_per_eV_per_atom": 0.92, "mean_states_per_eV_per_atom_in_ranges_from_the_fermi_level": {"−1.5 to 0 eV": 0.81, "−0.3 to 0 eV": 1.05, "0 to 0.3 eV": 1.0, "0 to 1.5 eV": 1.36}, "shares_at_the_fermi_level_percent": {"La 5d": 74, "La 4f": 7, "Ni 3d": 3, "Pt 5d": 3, "the rest": 14}, "states_at_the_fermi_level_per_eV_per_atom_of_its_element": {"La 5d": 1.02, "La 4f": 0.097, "Ni 3d": 0.23, "Pt 5d": 0.1}}, "structure": {"cell": {"a": 6.938, "b": 7.466, "c": 12.269, "beta": 119.97}, "sites": [["La", "4e", 0.0979, 0.0435, 0.254], ["La", "4e", 0.2548, 0.6722, 0.0777], ["La", "4e", 0.3797, 0.1772, 0.0656], ["Ni", "2a", 0, 0, 0], ["Pt", "4e", 0.3279, 0.1161, 0.7755]], "relaxed_in": "r²SCAN", "starting_structure": "a calculated one from the Alexandria database"}, "ground_state": {"method": "r²SCAN", "program": "our DFT code", "energy_above_hull_meV_per_atom": 39, "magnetic_order": "ferromagnetic", "kind_of_order_is_decided_in_this_method": false}, "notes_on_the_results": {"notes": ["Within 1.5 eV of the Fermi level the density of states, per eV and atom and averaged over about 0.1 eV, is highest (1.69) at +1.15 eV. Within 1.5 eV of the Fermi level it is lowest (0.65) at the lower end of that range.", "The remaining notes are on the crystal's structure and ground state.", "The magnetic order is undecided, since the lowest states are too close to rank with confidence. DFT often gives a metal weak moments that the real one lacks, so this one's may not be real."]}, "run_times": {"this_property": ["Our DFT code, r²SCAN single point with density of states (18 atoms, 100 k-points, 630-point k-mesh for the density of states, spin-polarised): 3.3 min on 16 vCPUs (AMD EPYC)."]}}